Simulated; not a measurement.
{"formula": "Rb2TbTmTe4", "space_group": "P2/m", "property": "refractive index and optical absorption", "method": {"name": "r²SCAN+rVV10 by independent particles, moved to HSE06's gap, without excitons, local fields, phonons or spin–orbit coupling", "program": "our DFT code", "known_error": "We have no test with 4f electrons held in the core, and in our tests on 54 other crystals with direct gaps over 1.2 eV, it missed the refractive index measured below the gap by 3% on average."}, "notes": ["If p, d or f levels of Te form a band edge, spin–orbit coupling mixes them, which can brighten a weak or forbidden transition, though not one that parity forbids. The 4f electrons of Tb and Tm are held in the core, so every transition from or to them is missing, and the real crystal can absorb light below these onsets.", "Spin–orbit coupling, which is left out, may lower the onsets.", "The onsets share the error of HSE06's gap. In our tests on six semiconductors with 4f electrons in the core, HSE06's gap was narrower than the measured one, mostly an edge of absorption, by 0.35 eV on average and by up to 0.6.", "The remaining notes are on the crystal's structure and ground state.", "Tb and Tm are calculated as trivalent, with their 4f electrons held in the core, so those moments and levels are left out. Their PAW files are pslibrary's, regenerated with an added f projector that was set by agreement with VASP.", "Tm's empty 4f level may really lie below the conduction band, and narrow the gap.", "The ground state leaves out spin–orbit coupling, which may narrow its gap.", "The gap in r²SCAN+rVV10 is typically 20 to 30% too narrow, by our tests."], "caution": "Some of these results are doubtful; see the notes after them.", "structure": {"cell": {"a": 7.728, "b": 4.461, "c": 8.816, "beta": 106.98}, "sites": [["Rb", "1a", 0, 0, 0], ["Rb", "1e", 0.5, 0.5, 0], ["Tb", "1f", 0, 0.5, 0.5], ["Tm", "1g", 0.5, 0, 0.5], ["Te", "2m", 0.2375, 0, 0.7016], ["Te", "2n", 0.2703, 0.5, 0.3002]], "relaxed_in": "r²SCAN+rVV10", "starting_structure": "a calculated one from the Alexandria database"}, "values": {"refractive_index_at_long_wavelengths": 2.48, "electronic_permittivity": 6.13, "refractive_index_at_589_nm": 2.76, "refractive_index_at_589_nm_by_polarisation": {"perpendicular to the ab plane": 2.58, "along a": 2.85, "along b": 2.85}, "birefringence_at_long_wavelengths": 0.151, "birefringence_at_589_nm": 0.275, "abbe_number": null, "onset_of_direct_absorption_at_1_per_μm_eV": 2.87, "onset_above_band_gap_eV": 0.93, "onset_of_direct_absorption_at_10_per_μm_eV": 2.95, "direct_absorption_at_589_nm_per_μm": 0.033, "efficiency_of_an_ideal_solar_cell_0.5_μm_thick_by_direct_absorption_percent": 5.5}, "ground_state": {"method": "r²SCAN+rVV10", "program": "our DFT code", "energy_above_hull_meV_per_atom": 0, "magnetic_order_without_4f_moments": "none"}, "notes_on_the_results": {"notes": ["Every transition is moved up by 0.37 eV, which makes the least direct gap 1.95 eV, as in HSE06. That is also its band gap, to within 0.02 eV.", "The transition across r²SCAN+rVV10's least direct gap, at Γ, is weak: its Kane energy 2|p|²/m is 0.02 eV, as a mean over polarisations. That is summed over the 2 transitions within about 0.03 eV of the lowest. The first transition at that point whose mean Kane energy is 1 eV or more lies 0.97 eV higher.", "Direct absorption that is under 1 per μm, but can still matter in a thick piece, begins at the least direct gap of 1.95 eV.", "The polarisations' onsets lie close together: their spread, from where one reaches 1 per μm to where all do, is 0.05 eV.", "Up to 9 eV, the mean ε₂, smoothed by 0.1 eV, has peaks of 11 at 3.3 eV, 8.8 at 5.4 eV and 8.8 at 6.4 eV.", "Light of 589 nm lies above the direct gap, so the index there is the real part of a complex one, which we haven't tested and which can change fast with the wavelength. The mean index rises by 0.3412 from 656 to 486 nm, for an Abbe number of 5.2, which doesn't count, since the crystal absorbs at or near those wavelengths.", "Sunlight (AM1.5G) offers 16.0 mA/cm² above the band gap of 1.94 eV, of which a film 500 nm thick on a mirror, with no reflection at its front, absorbs 3.7. With only the radiative loss of a perfect absorber with that gap, a film's efficiency would be 5.5%."]}, "run_times": {"this_property": ["Our DFT code, HSE06 single point with band energies (8 atoms, 45 k-points, bands at 4 k-points): 2.5 min on 16 vCPUs (Intel Xeon).", "Our DFT code, r²SCAN+rVV10 single point with independent-particle optics (8 atoms, 60 k-points, 30-point k-mesh for the optics, 112 bands, k·p interpolation between the k-points): 2.0 min on 4 vCPUs (Intel Xeon).", "Our DFT code, r²SCAN+rVV10 single point with independent-particle optics (8 atoms, 60 k-points, 1 k-point for the optics, 28 empty bands): 39 s on 4 vCPUs (Intel Xeon).", "Together these used 51 vCPU-minutes."]}}